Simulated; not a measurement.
{"formula": "(NH4)(N3)", "space_group": "Pmna", "property": "orbital make-up of the electronic states", "method": {"name": "r²SCAN+rVV10, with Löwdin's projections of the states", "program": "our DFT code", "known_error": "In our tests on 61 crystals, our DFT code and VASP agreed within 0.05 eV on a centre and 1 point on a share nine times in ten, but another choice of orbitals often changes a share by 10 to 60% of itself, and typically moves a centre by 0.1 eV, or by 0.3 for an early metal's d and 0.7 for a metal's p."}, "notes": ["Our DFT code projects the states on free atoms' orbitals, made orthogonal by Löwdin's method, and our own script averages over energy, so counts and shares are approximate.", "A shell's centre is the mean energy of the middle 80% of its filled states, over all its element's atoms, and its marks are the means around their 10% and 90% points. Its count includes its share of the bonds, so a formally empty shell has one too.", "What a shell has below the lowest energy that is counted, as in the 2s bands of N, O and F, is left out, so its count can be short.", "Energies are from the valence-band top, and states are counted down to −12 eV. A shell may have gaps between its marks, so its centre is a mean and needn't be a level. Weight in a distant band can pull a mark far out, and the centre too.", "The shares of the highest filled and the lowest empty state are means over any states that are degenerate with them. Those within 0.3 eV can differ, since a flatter band nearby can outweigh that state.", "The rest of the states lies in shells that aren't named, such as most elements' outer s, or in no orbital, as between the atoms.", "The remaining notes are on the crystal's structure and ground state.", "r²SCAN makes azides too stable beside N₂. So an azide can seem stable though the real one would release energy by giving off N₂.", "In a crystal of molecules, the gap in r²SCAN+rVV10 was typically 35 to 45% narrower than by G₀W₀ in our tests."], "values": {"filled_shells": {"N 2p": {"electrons_per_atom": 3.5, "centre_eV": -5.24, "lower_mark_eV": -8.3, "upper_mark_eV": -0.3}, "H 1s": {"electrons_per_atom": 0.5, "centre_eV": -8.1, "lower_mark_eV": -8.6, "upper_mark_eV": -6.8}}, "shares_within_0.3_eV_of_the_valence_band_top_percent": {"N 2p": 99, "the rest": 1}, "shares_within_0.3_eV_of_the_conduction_band_bottom_percent": {"N 2p": 70, "H 1s": 16, "the rest": 14}, "shares_of_the_highest_filled_state_percent": {"N 2p": 99, "the rest": 1}, "shares_of_the_lowest_empty_state_percent": {"N 2p": 70, "H 1s": 16, "the rest": 15}}, "structure": {"cell": {"a": 8.833, "b": 3.68, "c": 8.565}, "sites": [["N", "2a", 0, 0, 0], ["N", "2b", 0.5, 0, 0], ["N", "4e", 0.133, 0, 0], ["N", "4g", 0.25, 0.4568, 0.25], ["N", "4h", 0, 0.1017, 0.63], ["H", "8i", 0.1632, 0.3815, 0.708], ["H", "8i", 0.2097, 0.2945, 0.1605]], "relaxed_in": "r²SCAN+rVV10", "starting_structure": "a measured one from the Crystallography Open Database"}, "ground_state": {"method": "r²SCAN+rVV10", "program": "our DFT code", "energy_above_hull_meV_per_atom": 178, "magnetic_order": "none"}, "notes_on_the_results": {"notes": ["The remaining notes are on the crystal's structure and ground state.", "Its volume ends 5% smaller than in the measured structure from which it began. The calculation leaves out thermal and zero-point expansion."]}, "run_times": {"this_property": ["Our DFT code, r²SCAN+rVV10 single point with density of states (32 atoms, 63 k-points, 735-point k-mesh for the density of states): 13 s on 16 vCPUs (AMD EPYC)."]}}